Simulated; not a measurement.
{"formula": "Tl2RuF6", "space_group": "C2/m", "property": "magnetic ordering temperature, exchange couplings and magnons", "method": {"name": "r²SCAN fit to collinear orders' energies, with a classical Monte Carlo", "program": "The DFT code and UppASD 6.0.2", "known_error": "On insulators in our tests, it came within a quarter of the measured ordering temperature for 8 of 17, and was mostly too high."}, "notes": ["These values belong to the calculated collinear order, which may well not be the real one, and another order would have others.", "The couplings are from the energies of collinear orders, with the relaxed crystal held. 17 runs were made, in cells of up to 36 atoms. The k-meshes have 32 to 60 points.", "The model leaves out anisotropy, which can hold a collinear order against a small gain.", "The Curie–Weiss temperature is much rougher than an ordering temperature, and can have the wrong sign where couplings compete.", "A coupling's neighbours are the number of such pairs that an atom of its first site has, on average.", "With the same couplings, quantum spins S would have mean-field and Curie–Weiss temperatures (S + 1)/S times as large as these classical ones.", "The values leave out spin–orbit coupling.", "The remaining notes are on the crystal's structure and ground state.", "The magnetic orders were compared without spin–orbit coupling, which is strong on Ru, and can change which is lowest.", "r²SCAN can choose the wrong magnetic order, or give one to a crystal that really has none."], "caution": "Some of these results are doubtful; see the notes after them.", "values": {"neel_temperature_K": null, "mean_field_temperature_K": null, "curie_weiss_temperature_K": -2.8, "model_keeps_the_order": false, "magnon_bandwidth_meV": null, "mean_spins_with_what_they_induce_μB": {"Ru": 2.0}, "chief_couplings": [{"pair": "Ru–Ru", "distance_Å": 4.77, "neighbours": 2, "spins": "parallel", "J_meV": 0.12}, {"pair": "Ru–Ru", "distance_Å": 5.91, "neighbours": 4, "spins": "half opposed", "J_meV": -0.15}, {"pair": "Ru–Ru", "distance_Å": 6.05, "neighbours": 2, "spins": "opposed", "J_meV": -0.19}, {"pair": "Ru–Ru", "distance_Å": 7.58, "neighbours": 4, "spins": "half opposed", "J_meV": 0.0}, {"pair": "Ru–Ru", "distance_Å": 7.71, "neighbours": 2, "spins": "opposed", "J_meV": 0.01}]}, "structure": {"cell": {"a": 10.15, "b": 6.055, "c": 4.767, "beta": 90.2}, "sites": [["Tl", "4i", 0.3384, 0, 0.2959], ["Ru", "2a", 0, 0, 0], ["F", "4i", 0.1481, 0, 0.7616], ["F", "8j", 0.0858, 0.2354, 0.2132]], "relaxed_in": "r²SCAN", "starting_structure": "a calculated one, made by putting other elements into a structure from the Materials Project or the Crystallography Open Database and relaxing it with the learned potential PET-OMat"}, "ground_state": {"method": "r²SCAN", "program": "dft", "energy_above_hull_meV_per_atom": 0, "magnetic_order": "antiferromagnetic", "kind_of_order_is_decided_in_this_method": false}, "notes_on_the_results": {"notes": ["They are fitted to E = −Σ J e·e over pairs of unit vectors, so a positive J favours parallel spins. There are 7 couplings, out to 7.7 Å, which take in those of longer bonds. The fit has no separate term for 3 bonds within that reach, the shortest at 7.60 Å, so their couplings are either missing or taken in by others. The fit misses the energies by 0.00 meV per spin, where those energies span 0.92 meV per spin.", "All of one atom's couplings add up to: Ru +0.58 meV. In such a sum each counts as positive where it favours this order. In the model, parallel spins lie 0.65 meV per spin above this order, with the structure held.", "Cooled in UppASD, the model ends in a spiral or canted state, 0.06 meV per spin below this order. That gain is 17.6% of the cooled state's energy. In that state the Ru–Ru pairs at 5.91 Å that are parallel in this order have a mean cosine of −0.50, and the Ru–Ru pairs at 6.05 Å that are opposed in this order have a mean cosine of −0.50.", "In a classical Monte Carlo (UppASD) the cooled state orders at 1.5 K, against 2.7 K in mean field. Since that state isn't the collinear order that was calculated, neither of its temperatures is given as a value.", "The remaining notes are on the crystal's structure and ground state.", "The crystal's relaxation began in space group P-3m1 with 9 atoms in the primitive cell, and didn't keep that symmetry.", "The magnetic order is undecided, since the lowest states are too close to rank with confidence.", "Without a U, the gap in r²SCAN of a compound with moments on an open d shell can be several times too narrow."]}, "run_times": {"this_property": ["r²SCAN single point, 17 runs (spin-polarised): from 13 s (18 atoms, 60 k-points) to 46 s (36 atoms, 32 k-points) on 16 vCPUs (Intel Xeon), summing to 8.1 min.", "UppASD, classical Heisenberg Monte Carlo temperature scan with the model's ground state (2 spins and 14 couplings per cell, supercells of some thousands of spins): 21 s on 16 vCPUs (AMD EPYC).", "Together these used 2.3 vCPU-hours."]}}